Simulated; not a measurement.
{"formula": "La2Co3", "space_group": "Fdd2", "property": "magnetic ground state among collinear orders", "method": {"name": "r²SCAN", "program": "dft", "known_error": "On metals of V to Ni other than oxides and halides in our tests, it told rightly whether a magnet has a net moment or is an antiferromagnet in 82 of 96, made strong magnets' net moments 14% too large on average, and gave moments to 13 of 22 that have no magnetic order. Its competing phases and elements may have used any of our builds. Put on one zero, their energies agreed within 0.13 meV per atom in nine of ten, but about one magnetic run in fifty ended in another state."}, "notes": ["The moments are spins alone, and a site's is that within a sphere whose radius is about 0.4 of its atom's shortest bond.", "A label such as Co1 counts that element's sites, in the structure's order.", "The polarisation is averaged over about 0.1 eV.", "Moments that are too large can reverse the polarisation's sign, as they do in iron.", "r²SCAN puts the magnetic metals Cr, Fe and Co too low in energy beside many of their compounds, so one that has been made can seem unstable, most of all where that element is among its competing phases.", "In our tests r²SCAN made most magnetic metals' net moments too large, a few by over half. A weak moment can be several times too large, and even a large one may not be real."], "caution": "Some of these results are doubtful; see the notes after them.", "structure": {"cell": {"a": 10.235, "b": 14.105, "c": 5.594}, "sites": [["La", "16b", 0.0842, 0.2065, 0], ["Co", "8a", 0, 0, 0.274], ["Co", "16b", 0.0967, 0.1287, 0.4664]], "relaxed_in": "r²SCAN", "starting_structure": "a calculated one from the Alexandria database"}, "values": {"magnetic_order": "ferromagnetic", "kind_of_order_is_decided_in_this_method": true, "net_moment_μB_per_formula_unit": 3.06, "magnetisation_T": 0.35, "site_moments_μB": {"La": -0.2, "Co1": 1.72, "Co2": 1.43}, "spin_polarisation_at_fermi_level_percent": 40, "list_of_orders": [{"order": "parallel spins", "energy_meV_per_magnetic_atom": 0}, {"order": "spins opposed in 1/4 of the Co1–Co2 pairs at 2.34 Å, all of the Co2–Co2 pairs at 4.14 Å and all of the Co1–Co2 pairs at 4.65 Å", "energy_meV_per_magnetic_atom": 72}, {"order": "spins opposed in 1/4 of the Co1–Co2 pairs at 2.34 Å, half of the Co2–Co2 pairs at 4.14 Å and 3/4 of the Co1–Co2 pairs at 4.65 Å", "energy_meV_per_magnetic_atom": 79}]}, "ground_state": {"method": "r²SCAN", "program": "dft", "energy_above_hull_meV_per_atom": 112}, "notes_on_the_results": {"notes": ["By their coarse meshes of k-points, the list's energies can be several meV off.", "Another structure of this formula, a measured one (COD 1524411) in space group Cmce, lies 74 meV per atom below the crystal.", "This is the lowest state found from 16 collinear starts. The list's distances and energies, per Co, are from rougher runs with fewer k-points, on the structure relaxed from parallel spins. With the two compared states relaxed and with the full k-points, the best other state lies 47 meV per Co higher. The list leaves out further states, from +144 up.", "The best other state, which lay at +72 meV per Co in the rougher runs, has relaxed into a structure that differs from the ground state's by a strain of up to 5.1% and shifts of up to 0.16 Å. A start with parallel spins that is relaxed from there reaches no clearly lower form.", "The minority spin has a gap of 0.07 eV, with the Fermi level within 0.05 eV of its lower edge."]}}